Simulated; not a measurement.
{"title": "COF₂ breaking its C–F bond, on bare β-Ga₂O₃(010)", "sort": "an etchant's dissociation", "process": "chemical etching, by neutral molecules or atoms in a vacuum, with no ions, light or solvent", "equation": "the surface + COF₂(g) → COF (on 1 Ga and 1 O) + F (on 2 Ga), with the surface's Ga88–O110 parted", "notation": "A star marks an atom that is bound to the rest of the solid, a dot a dangling bond, and (g) one molecule or atom in the gas.", "surface": "bare β-Ga₂O₃(010).", "molecules": ["COF₂, carbonyl fluoride"], "series": [{"series": "A molecule breaks one of its bonds on a bare surface (the surface: bare β-Ga₂O₃(010))", "what_changes": "the etchant", "here": "COF₂"}, {"series": "A molecule breaks one of its bonds on a bare surface (the etchant: COF₂)", "what_changes": "the surface and its site", "here": "bare β-Ga₂O₃(010)"}], "method": {"slab": "The slab was cut from the bulk crystal, with 6 planes, of which the lowest 2 are held. Its back is bare and relaxed. For this record DFT relaxed all but the 40 held atoms of the slab's 120 (Ga₄₈O₇₂), in a periodic cell of 11.59 by 12.21 Å at 104° (1.37 nm²) that is 25 Å high. The cell's sides and the held atoms' places were set beforehand, with our DFT code, another plane-wave PAW code.", "dft": "Plane-wave PAW DFT in VASP 6.6.1, with a cutoff of 500 eV, the Γ point alone, Gaussian smearing of 0.01 eV and a dipole correction. Each gas is one molecule in a box, at the same cutoff. The PAW datasets are VASP's C_GW_new, F_GW_new, Ga_d and O_GW_new, whose projectors are applied in real space on slabs. Structures were converged on r²SCAN+rVV10's own forces, to 0.03 eV/Å unless a doubt says otherwise, by our optimiser, in which a learned potential only chooses the next point. Each energy is then a single point from a fresh start, with its total moment held at a whole number. Where a closed shell on a slab had orbitals that polarise easily, or a narrow gap, a start with opposed moments was tried too, and a triplet if that won, if the gap was narrow or, in r²SCAN+rVV10, if one atom had filled and empty levels close together. A molecule with a small gap was tried at other total moments. Other methods began from r²SCAN+rVV10's moments, and on a slab kept an open shell's total. The lowest state is given, and that search can miss a lower one. The values in HSE06-D3(BJ), rev-vdW-DF2 and RPBE are such single points on r²SCAN+rVV10's structures, and not those methods' own minima or saddles. RPBE has no dispersion term, so can put a state that dispersion binds, as it does a large adsorbed molecule, far too high. Short launches in RPBE start each run, seed its spins, and print the charges of r²SCAN+rVV10's orbitals, which they then hold still. Their energies and forces, of which VASP can warn, aren't used. HSE06's exact exchange is on VASP's coarser grid (PRECFOCK = Fast), which by an estimate puts about 1% of such cases off by 0.02 to 0.05 eV, or over 10% of a small value.", "search": "Paths were searched with the potential PET-MAD (PET-MAD-S 1.6, learned from r²SCAN without spin), with D3(BJ) added. From 16 choices of reacting atoms it relaxed 112 poses with the bonds half made, tried to climb from 19 of them to saddles, and drove the bonds from 10 other starts, and found 11 paths, repeats included. One of the lowest paths was then tried in DFT. A lower path, or another reaction altogether, may exist. Any barrier between the gas and the path's start wasn't searched for in DFT. Beside those counts, a second search from 40 new starts, with another learned potential, offered DFT two further paths. The lowest product was sought from poses of the whole gas, and then by 187 relaxations in another learned potential, with the fragments set down at random sites or as in like cases' products. DFT relaxed 3 of the forms that those searches gave. The times that are listed leave out those searches' runs on the potentials.", "zero_point_terms": "They are harmonic, from the vibrations of 9 atoms at and around the reacting bonds, with all the others held. DFT's are from central differences of 0.03 Å, which soften the turning of an X–H, so that a free H₂'s or HF's reads up to about 200i cm⁻¹. "}, "known_errors": ["This sort of step hasn't been checked against measurements. Where 17 saddles from the same search were set against experiments, mostly for small molecules on silicon and metals, r²SCAN+rVV10's energy from the gas was off by 0.38 eV on average (70% of their mean size), and too low in 16. These checks, and any counts of repeated searches, are from calculations in our DFT code, another code. The quickest 26 of 28 steps that were searched afresh in both codes had the same sort of outcome, though in one a search found only a part of the path. Their r²SCAN+rVV10 barriers and other energies differed by a mean 0.018 eV (under 2%), and by at most 0.05 eV but for two reaction energies (0.13 and 0.28 eV), whose searches probably found different products. The other 2 weren't compared.", "In a random 44 steps with a whole barrier, a harder search from another seed moved that by a mean 0.04 eV (3%), and lowered no highest saddle by over 0.05 eV, but in two it found only a barrier 0.3 or 0.5 eV (5 or 48%) higher. Of eight with a partial or stray path, it lowered one by 1.05 eV (75% of those barriers' mean). Of 11 with no barrier, it gave a saddle in one. ", "Energies are electronic ones, extrapolated to no smearing, with no zero-point, thermal or entropy terms and no spin–orbit coupling. They hold for this slab and coverage, and the slab's size wasn't varied for this case."], "reacting_bonds": {"mechanism_searched": "One C–F bond parts. The halves were drawn towards open atoms of the surface, but are free to end anywhere, or to part further.", "site_and_mechanism": "with F drawn to Ga and C to O", "bonds_to_break": ["F123–C121"], "pairs_that_the_search_drew_together": ["Ga101–F123", "O110–C121"]}, "outcome": "No barrier was found along this path. DFT followed it downhill to the reacted state. It starts 0.29 eV below the reactants apart, with the gas's nearest atom 3.2 Å from one of the surface's. The gas can also stay whole, as the adsorbed complex, and the barrier from that is unknown. DFT also met a lower product, in which F123 has taken O110's site, for a reaction energy of -3.84 eV in r²SCAN+rVV10.", "values": [{"quantity": "barrier from the path's start to its end", "definition": "No saddle was found, in r²SCAN+rVV10. The other methods didn't test that.", "eV": {"r²SCAN+rVV10": 0.0}}, {"quantity": "adsorption energy", "definition": "The energy of the adsorbed complex less that of the reactants apart. It's negative where the gas binds, before it reacts. Only places near the reacting sites were searched.", "eV": {"r²SCAN+rVV10": -0.91, "HSE06-D3(BJ)": -0.69, "rev-vdW-DF2": -0.65, "RPBE": 0.02}, "agreement": "The slab's 3 methods with dispersion agree on the sign, and span 0.26 eV, or 29% of r²SCAN+rVV10's value.", "zero_point_term_to_add_eV": {"r²SCAN+rVV10": 0.04}}, {"quantity": "reaction energy", "definition": "The energy of the path's end less that of the reactants apart. It's negative where the step releases energy. The product is the minimum in which this path ends, and may not be the lowest.", "eV": {"r²SCAN+rVV10": -3.64, "HSE06-D3(BJ)": -3.5, "rev-vdW-DF2": -3.16, "RPBE": -2.53}, "agreement": "The slab's 3 methods with dispersion agree on the sign, and span 0.48 eV, or 13% of r²SCAN+rVV10's value. RPBE, without dispersion, has the same sign as r²SCAN+rVV10.", "zero_point_term_to_add_eV": {"r²SCAN+rVV10": 0.05}}], "notes": ["A separate search over sites and conformers found no product of this equation alone that lies more than 0.05 eV below this path's."], "states": {"about": "All of these are r²SCAN+rVV10's, unless a key names another method. An atom's number is its place in the cell, and a bonded neighbour is any atom within about 1.3 times the sum of the covalent radii, which at a saddle can be a mere contact. Energies count from the surface before the step, with any arriving gas far away. Stiff vibrations are the harmonic ones above 1300 cm⁻¹, of the atoms around the reacting bonds alone. A slab's gap and edges are those of the whole thin slab at its k-points, surface states and underside included, so they aren't the material's own. Where a molecule has no bound empty level, its LUMO is a state of its box. The dipole is the whole cell's, and is positive where its positive end is on top. Bader's charges are from VASP's smooth valence density, in basins that critic2 found, and in tests lay up to 0.23 e from those of our DFT code (about 6% of Si's, and 10% of H's). ", "in_order": [{"state": "the surface before the step", "is": "a minimum", "bonded_neighbours_Å": {"Ga101": "O110 1.73, O113 1.80, O99 1.84", "O110": "Ga101 1.73, Ga88 1.86"}, "bader_charges_e": {"Ga101": 1.8, "O110": -1.21}, "gap_eV": {"r²SCAN+rVV10": 1.87, "HSE06-D3(BJ)": 3.06}, "band_edges_from_the_vacuum_eV": {"r²SCAN+rVV10": {"highest_filled": -6.44, "lowest_empty": -4.57}, "HSE06-D3(BJ)": {"highest_filled": -7.21, "lowest_empty": -4.16}}, "dipole_e_Å": -0.03}, {"state": "the arriving gas", "is": "a molecule of COF₂", "lengths_Å": {"F123–C121": 1.32}, "stiff_vibrations_per_cm": [1967], "bonded_neighbours_Å": {"C121": "O122 1.17, F123 1.32, F124 1.32", "F123": "C121 1.32"}, "bader_charges_e": {"C121": 2.46, "F123": -0.65}, "homo_lumo_gap_eV": {"r²SCAN+rVV10": 7.49, "HSE06-D3(BJ)": 9.05}}, {"state": "the adsorbed complex", "is": "a minimum off the path, the lowest that was found with the gas whole, which may lie at another site", "energy_eV": -0.91, "lengths_Å": {"F123–C121": 1.29, "O122–Ga103": 2.08, "F124–Ga101": 2.63}, "stiff_vibrations_per_cm": [1318, 1857], "bonded_neighbours_Å": {"Ga101": "O110 1.73, O113 1.81, O99 1.85", "Ga103": "O112 1.75, O115 1.82, O97 1.85, O122 2.08", "C121": "O122 1.19, F123 1.29, F124 1.31", "O122": "C121 1.19, Ga103 2.08", "F123": "C121 1.29", "F124": "C121 1.31"}, "bader_charges_e": {"Ga101": 1.81, "Ga103": 1.88, "C121": 2.51, "O122": -1.2, "F123": -0.64, "F124": -0.66, "sum over the atoms from the gas": 0.02}, "gap_eV": {"r²SCAN+rVV10": 1.91, "HSE06-D3(BJ)": 3.09}, "dipole_e_Å": 0.35, "other_bonds_since_the_reactants": "Ga103–O122 formed"}, {"state": "the path's start", "is": "no minimum, but the point from which DFT's free relaxation began, as the potential's search placed it", "energy_eV": -0.29, "lengths_Å": {"F123–C121": 1.32, "Ga101–F123": 3.73, "O110–C121": 3.17}}, {"state": "the path's end", "is": "a minimum", "energy_eV": -3.64, "lengths_Å": {"F123–C121": 3.96, "Ga101–F123": 1.86, "O110–C121": 1.26}, "stiff_vibrations_per_cm": [1401, 1693], "bonded_neighbours_Å": {"Ga101": "O113 1.79, O99 1.81, O110 1.91, F123 1.86", "O110": "C121 1.26, Ga101 1.91", "C121": "O122 1.24, O110 1.26, F124 1.32", "F123": "Ga101 1.86, Ga103 1.97"}, "bader_charges_e": {"Ga101": 1.98, "O110": -1.28, "C121": 2.45, "F123": -0.73, "sum over the atoms from the gas": -0.16}, "gap_eV": {"r²SCAN+rVV10": 1.85, "HSE06-D3(BJ)": 3.04}, "dipole_e_Å": 0.0, "other_bonds_since_the_reactants": "Ga103–F123 and Ga104–O122 formed, and Ga88–O110 parted"}]}, "structures": {"about": "Positions in Å of the reacting groups and the atoms that hold them, with the vacuum along +z. The minima and saddles are r²SCAN+rVV10's. The slab is periodic in its plane, so two bonded atoms may be printed a cell apart.", "the path's start": "Ga88 7.10 1.88 12.37; O99 4.23 0.08 12.25; Ga101 4.37 1.45 13.47; Ga103 1.40 -1.44 13.46; Ga104 7.20 -1.42 13.50; O110 5.98 1.95 13.86; O113 2.81 2.29 13.80; C121 6.49 1.72 16.98; O122 6.98 0.67 16.76; F123 5.20 1.97 17.07; F124 7.13 2.84 17.22", "the path's end": "Ga88 7.30 1.87 12.10; O99 4.34 0.03 12.33; Ga101 3.83 0.88 13.85; Ga103 1.54 -1.22 13.71; Ga104 7.20 -1.24 13.69; O110 5.41 1.30 14.83; O113 2.79 2.34 13.74; C121 6.43 0.90 15.44; O122 7.22 -0.02 15.22; F123 2.64 -0.09 14.90; F124 6.73 1.64 16.50"}, "run_times": ["search for the step's paths with the learned potential PET-MAD and D3(BJ) (124 atoms): 2,642 s on 16 vCPUs (AMD EPYC).", "starts for a second search with the learned potential PET-MAD and D3(BJ) (124 atoms): 391 s on 8 vCPUs (AMD EPYC).", "searches for saddles and their ends with a learned potential, and not DFT (124 atoms): 177 s on one shared H100.", "single points on a second search's paths with the learned potential PET-MAD and D3(BJ) (124 atoms): 183 s on 4 vCPUs (AMD EPYC).", "r²SCAN+rVV10 relaxation in VASP, with the learned potential PET-MAD choosing the steps, 8 runs (120 to 124 atoms): 743 to 2,734 s each on 32 vCPUs (AMD EPYC, Intel Xeon).", "r²SCAN+rVV10 single point in VASP, after a rough start in RPBE, 10 runs (120 to 124 atoms): 491 to 999 s each on 32 vCPUs (AMD EPYC, Intel Xeon).", "r²SCAN+rVV10 relaxation of a molecule in VASP, with the learned potential PET-MAD choosing the steps (4 atoms): 619 s on 8 vCPUs (AMD EPYC).", "r²SCAN+rVV10 single point of a molecule in VASP, after a rough start in RPBE (4 atoms): 80 s on 8 vCPUs (AMD EPYC).", "r²SCAN+rVV10 search for saddles and their ends in VASP, with the learned potential PET-MAD choosing the steps (124 atoms): 17,113 s on 32 vCPUs (Intel Xeon).", "rev-vdW-DF2 single point of a molecule in VASP, after a rough start in RPBE (4 atoms): 43 s on 8 vCPUs (AMD EPYC).", "RPBE single point of a molecule in VASP, after a rough start in RPBE (4 atoms): 26 s on 8 vCPUs (AMD EPYC).", "HSE06-D3(BJ) single point of a molecule in VASP, after a rough start in RPBE (4 atoms): 36 s on 8 vCPUs (AMD EPYC).", "rev-vdW-DF2 single point in VASP, after a rough start in RPBE, 3 runs (120 to 124 atoms): 459 to 907 s each on 16 vCPUs (AMD EPYC, Intel Xeon).", "RPBE single point in VASP, after a rough start in RPBE, 3 runs (120 to 124 atoms): 455 to 510 s each on 16 vCPUs (AMD EPYC).", "HSE06-D3(BJ) single point in VASP, after a rough start in RPBE, 3 runs (120 to 124 atoms): 1,281 to 1,849 s each on 32 vCPUs (AMD EPYC, Intel Xeon).", "r²SCAN+rVV10 force constants by finite differences in VASP, 3 runs (120 to 124 atoms): 6,605 to 10,521 s each on 32 vCPUs (AMD EPYC, Intel Xeon).", "r²SCAN+rVV10 force constants by finite differences in VASP (4 atoms): 555 s on 8 vCPUs (AMD EPYC)."]}